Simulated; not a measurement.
{"molecule": "Cu(NMe2)2", "what": "How bis(dimethylamido)copper ionises, takes up an electron and breaks into ions, in the gas", "formula": "C4H12CuN2", "ligands": {"NMe2": "dimethylamido"}, "about": "Each species is calculated as one molecule in vacuum, in its lowest form found. Molecules are chosen to fill series, and some have never been made.", "series": ["The ions of M(NMe2)2, in the gas", "The ions of CuX2, in the gas", "Ions by the loss of NMe2 from M(NMe2)2, in the gas", "Ions by the loss of X from CuX2, in the gas"], "method": {"program": "PySCF 2.15.1, with density fitting. Our own code converges most of its orbitals, by direct minimisation, moves the atoms, and does some of its sums in a faster order.", "structures": "Relaxed in ωB97X-D3(BJ) and def2-TZVP (def2-SVP on C and H past 12 atoms), with core potentials beyond Kr, and with diffuse s and p functions for an anion. Differences of its forces gave the harmonic vibrations. Hirshfeld's charges and spins rest on spherical, spin-restricted Hartree–Fock atoms in their ground configurations, with fractional fillings.", "search": "A neutral's shapes, conformers and spins were searched with the learned potential OrbMol-v2, and then with DFT. Each ion was relaxed in its likely spins, first in def2-SVP, from the neutral's structure, from forms that the potential proposed and, with up to 8 atoms, from stretched and bent ones. NMe2⁺ also started with a hydrogen moved on to the radical's N, O or S. An ion is given in the lowest form that any start reached, even if its bonds changed. Other isomers weren't searched for, and may lie lower.", "energies": "Differences of single points on those structures, with all electrons and scalar relativity (X2C), in x2c-TZVPPall with diffuse s, p and d functions (on H, x2c-TZVPall with a diffuse s). Each electronic state is the lowest found in ωB97X-D3(BJ), and the other methods start from it. Open shells are unrestricted, and so is a singlet where that was found to lower it. The main method is ωB97M-V, whose VV10 term is added after convergence, and B2GP-PLYP is a double hybrid. Each species has the spin that is lowest in ωB97M-V, unless all three other functionals put another lower. PBE0, and r²SCAN more so, tend to spread a hole or an extra electron too widely, which makes such ions too stable. An anion counts only if it holds its electron, in ωB97M-V and at its own structure, since the energy of one that doesn't depends on the basis.", "shared_terms": "Every method's value includes the same spin–orbit shift, from two-component X2C with Boettger's screening, in a split-valence basis, with 30% exact and 70% non-collinear Slater exchange, whose spin part is scaled where a transition metal's spin would otherwise change. In tests that scaling itself lowered a state by up to 0.14 eV (2% of an ionisation energy), and which states had it isn't recorded. The shift can also miss much of a degenerate level's lowering, which matters most in small radicals of heavy metals. Adiabatic values and thresholds are for 0 K, with the same unscaled zero-point energies. Vertical ones have none. An affinity is positive where the anion lies below the neutral.", "neutrals_whose_search_was_refined_in_PBE0-D3(BJ)_in_dft": ["Cu(NMe2)", "NMe2"]}, "checks_against_measurements": ["On 24 measured vertical ionisation energies of transition metals' compounds (d⁰ and d¹⁰ halides and oxides, metallocenes and two carbonyls), ωB97M-V is off by a mean of 0.22 eV (2.3%), which passes the limit of 5% that was set beforehand, as do its trends. It had no case like this one, so this counts as unchecked.", "On 23 measured adiabatic ionisation energies of transition metals' compounds (small oxides, carbonyls, Cp compounds and three monofluorides), ωB97M-V is off by a mean of 0.22 eV (2.9%), which passes the limit of 5% that was set beforehand, as do its trends. It had no case like this one, so this counts as unchecked.", "On 36 measured adiabatic electron affinities of transition metals' compounds (mostly oxides and carbonyls, with only two halides), ωB97M-V is off by a mean of 0.20 eV (9.8%), which passes the limit of 12% that was set beforehand, as do its trends. It had no case like this one, so this counts as unchecked.", "On 14 measured vertical detachment energies (two thirds of them of metal halides' closed-shell anions), ωB97M-V is off by a mean of 0.13 eV (2.7%), but that is too few to judge. It gave no value for 1 more. Its mean signed error is -2.0%, and its largest is 0.22 eV. Its differences between related molecules are 17% off, and 5 of the 5 that are clearly not zero have the right sign. The other methods' mean errors are PBE0-D3(BJ) 11.1% on 14, r²SCAN-D4 15.0% on 14, B2GP-PLYP-D3(BJ) 5.4% on 14, CCSD(T) 1.2% on 14.", "On 16 measured thresholds of dissociative ionisation (of halomethanes, three hydrides and three carbonyls), ωB97M-V is off by a mean of 0.25 eV (2.1%), which passes the limit of 3% that was set beforehand, as do its trends. It had no case like this one, so this counts as unchecked.", "Vertical affinities and the other thresholds have no check of their own."], "check_of_the_search": "120 of these molecules, of up to 25 atoms, were drawn at random and calculated again from other starts, with twice the search. Of 63 main-group ones, 59 kept their ionisation energies and adiabatic affinity within 0.05 eV (about 0.5% of an ionisation energy), and in 1 a value changed by over 0.2 eV or only one search found the ion. Of 57 with a transition metal, 54 kept their ionisation energies and adiabatic affinity within 0.05 eV (about 0.5% of an ionisation energy), and in none a value changed by over 0.2 eV or only one search found the ion.", "check_in_a_second_code": "Psi4 1.11 repeated ωB97M-V's single points for 56 small molecules drawn at random, from its own first guess and with no search for the electronic state. Of 99 adiabatic ionisation energies and affinities, 88 agree within 0.02 eV (about 0.2% of an ionisation energy, or 1% of an affinity), and 9 differ by over 0.1 eV. In 8 of those Psi4's total energies are the higher, as they would be if it stopped in a higher state. The median difference is 0.3 meV. ", "doubts": ["Some of these results are doubtful; see the notes after them."], "ionisation": {"vertical_ionisation_energy": {"eV": {"ωB97M-V": 6.53, "PBE0-D3(BJ)": 6.55, "r²SCAN-D4": 6.56, "B2GP-PLYP-D3(BJ)": 5.84}, "agreement": "They agree on its sign, and span 0.72 eV (11% of ωB97M-V's).", "of_which_eV": {"spin–orbit": 0.0}}, "adiabatic_ionisation_energy": {"eV": {"ωB97M-V": 6.39, "PBE0-D3(BJ)": 6.45, "r²SCAN-D4": 6.52, "B2GP-PLYP-D3(BJ)": 5.73}, "agreement": "They agree on its sign, and span 0.79 eV (12% of ωB97M-V's).", "of_which_eV": {"zero-point": -0.06, "spin–orbit": 0.0}}, "the_ion's_relaxation_from_the_neutral's_structure_in_ωB97M-V_eV": -0.08, "the_orbital_that_is_emptied_in_ωB97M-V": {"percent_on": {"N 2p": 74, "H 1s": 15, "Cu 3d": 9}, "rms_radius_Å": 1.5, "note": "One of the two states is a broken-symmetry singlet, which can make this orbital too local.", "without_that_electron_it_is_a": "singlet"}}, "attachment": {"vertical_electron_affinity": {"eV": {"ωB97M-V": 1.32, "PBE0-D3(BJ)": 1.02, "r²SCAN-D4": 0.81, "B2GP-PLYP-D3(BJ)": 2.03}, "agreement": "They agree on its sign, and span 1.22 eV (92% of ωB97M-V's).", "of_which_eV": {"spin–orbit": 0.0}}, "adiabatic_electron_affinity": {"eV": {"ωB97M-V": 1.63, "PBE0-D3(BJ)": 1.32, "r²SCAN-D4": 1.08, "B2GP-PLYP-D3(BJ)": 2.31}, "agreement": "They agree on its sign, and span 1.23 eV (75% of ωB97M-V's).", "of_which_eV": {"zero-point": 0.12, "spin–orbit": 0.0}}, "anion's_vertical_detachment_energy": {"eV": {"ωB97M-V": 2.21, "PBE0-D3(BJ)": 1.91, "r²SCAN-D4": 1.66, "B2GP-PLYP-D3(BJ)": 2.23}, "agreement": "They agree on its sign, and span 0.57 eV (26% of ωB97M-V's).", "of_which_eV": {"spin–orbit": -0.01}}, "the_ion's_relaxation_from_the_neutral's_structure_in_ωB97M-V_eV": -0.2, "the_extra_electron's_orbital_in_the_relaxed_anion_in_ωB97M-V": {"percent_on": {"N 2p": 60, "Cu 3d": 22, "H 1s": 15}, "rms_radius_Å": 1.7, "without_that_electron_it_is_a": "doublet"}}, "breaking": {"a_threshold_is": "The least energy that an electron has to bring, for two parts at rest in their lowest forms. An ion can appear later than that, since no barrier or rate of breaking is calculated, and attachment happens only at the molecule's resonances, which aren't calculated either. A negative threshold means that the step gives out energy. To break a bond into neutrals or an ion pair, an electron usually has to excite the molecule first, which can take several eV more than the energy given. Only the breaks that are listed were calculated, and another, such as one within a ligand or the loss of H2 or HX, may need less.", "breaks": [{"parts": [{"species": "Cu(NMe2)", "name": "(dimethylamido)copper", "spins": {"Cu(NMe2)": "singlet", "Cu(NMe2)⁺": "doublet", "Cu(NMe2)⁻": "doublet"}, "in_ωB97M-V_eV": {"adiabatic ionisation energy": 6.68, "adiabatic electron affinity": 0.8}}, {"species": "NMe2", "name": "dimethylaminyl radical", "spins": {"NMe2": "doublet", "NMe2⁺": "singlet", "NMe2⁻": "singlet"}, "in_ωB97M-V_eV": {"adiabatic ionisation energy, to NMe2⁺ (rearranged)": 5.76, "adiabatic electron affinity": 0.47}, "notes": ["NMe2⁺ has 1 stretched or broken C–H bond (1.97 Å) and 1 new N–H contact at a bonding distance (1.02 Å).", "In the search's def2-SVP, the lowest form with the neutral's bonds is a triplet 3.2 eV higher, which may not be a minimum."]}], "thresholds": [{"bond dissociation energy at 0 K": "Cu(NMe2)2 → Cu(NMe2) + NMe2", "eV": {"ωB97M-V": 2.45, "PBE0-D3(BJ)": 2.66, "r²SCAN-D4": 3.01, "B2GP-PLYP-D3(BJ)": 1.88}, "agreement": "They agree on its sign, and span 1.13 eV (46% of ωB97M-V's).", "of_which_eV": {"zero-point": -0.13, "spin–orbit": 0.0}}, {"dissociative ionisation": "e⁻ + Cu(NMe2)2 → Cu(NMe2)⁺ + NMe2 + 2 e⁻", "eV": {"ωB97M-V": 9.13, "PBE0-D3(BJ)": 9.31, "r²SCAN-D4": 9.75, "B2GP-PLYP-D3(BJ)": 8.65}, "agreement": "They agree on its sign, and span 1.10 eV (12% of ωB97M-V's).", "of_which_eV": {"zero-point": -0.15, "spin–orbit": 0.0}, "dissociation_energy_of_Cu(NMe2)2⁺_into_these_in_ωB97M-V_eV": 2.74}, {"dissociative ionisation": "e⁻ + Cu(NMe2)2 → Cu(NMe2) + NMe2⁺ (rearranged) + 2 e⁻", "eV": {"ωB97M-V": 8.2, "PBE0-D3(BJ)": 8.55, "r²SCAN-D4": 9.0, "B2GP-PLYP-D3(BJ)": 7.61}, "agreement": "They agree on its sign, and span 1.39 eV (17% of ωB97M-V's).", "of_which_eV": {"zero-point": 0.02, "spin–orbit": 0.0}, "dissociation_energy_of_Cu(NMe2)2⁺_into_these_in_ωB97M-V_eV": 1.81}, {"dissociative attachment": "e⁻ + Cu(NMe2)2 → Cu(NMe2)⁻ + NMe2", "eV": {"ωB97M-V": 1.65, "PBE0-D3(BJ)": 1.78, "r²SCAN-D4": 2.03, "B2GP-PLYP-D3(BJ)": 1.08}, "agreement": "They agree on its sign, and span 0.95 eV (58% of ωB97M-V's).", "of_which_eV": {"zero-point": -0.18, "spin–orbit": 0.0}, "dissociation_energy_of_Cu(NMe2)2⁻_into_these_in_ωB97M-V_eV": 3.29}, {"dissociative attachment": "e⁻ + Cu(NMe2)2 → Cu(NMe2) + NMe2⁻", "eV": {"ωB97M-V": 1.98, "PBE0-D3(BJ)": 2.26, "r²SCAN-D4": 2.61, "B2GP-PLYP-D3(BJ)": 1.41}, "agreement": "They agree on its sign, and span 1.20 eV (61% of ωB97M-V's).", "of_which_eV": {"zero-point": -0.2, "spin–orbit": 0.0}, "dissociation_energy_of_Cu(NMe2)2⁻_into_these_in_ωB97M-V_eV": 3.62}, {"ion pair": "e⁻ + Cu(NMe2)2 → Cu(NMe2)⁻ + NMe2⁺ (rearranged) + e⁻", "eV": {"ωB97M-V": 7.41, "PBE0-D3(BJ)": 7.67, "r²SCAN-D4": 8.02, "B2GP-PLYP-D3(BJ)": 6.81}, "agreement": "They agree on its sign, and span 1.21 eV (16% of ωB97M-V's).", "of_which_eV": {"zero-point": -0.03, "spin–orbit": 0.0}}]}], "notes": ["In ωB97M-V the lowest dissociative ionisation here is e⁻ + Cu(NMe2)2 → Cu(NMe2) + NMe2⁺ (rearranged) + 2 e⁻, at 8.20 eV. It's the lowest in the other methods too.", "Of the thresholds given, the lowest whose ion keeps its own bonds is e⁻ + Cu(NMe2)2 → Cu(NMe2)⁺ + NMe2 + 2 e⁻, at 9.13 eV.", "In ωB97M-V the lowest dissociative attachment here is e⁻ + Cu(NMe2)2 → Cu(NMe2)⁻ + NMe2, at 1.65 eV. It's the lowest in the other methods too."]}, "structures": [{"species": "Cu(NMe2)2", "spin": "doublet", "⟨S²⟩_in_ωB97M-V": 0.77, "starts_relaxed": {"by the learned potential": 32, "by DFT": 1}, "in_ωB97X-D3(BJ)": {"parts": [{"part": "Cu", "count": 1, "Hirshfeld_charge_e": 0.41, "Hirshfeld_spin": 0.3}, {"part": "NMe2", "count": 2, "distances_Å": {"Cu–N": 1.784}, "Hirshfeld_charge_e": -0.21, "Hirshfeld_spin": 0.35}], "angles_degrees": {"N–Cu–N": [180]}, "zero_point_energy_eV": 4.451, "atoms_Å": "Cu 0.000 0.000 0.000; C 1.308 0.506 -2.489; N 1.124 0.847 -1.096; C 1.958 1.959 -0.699; H 2.360 0.225 -2.702; H 0.667 -0.341 -2.775; H 1.061 1.360 -3.151; H 1.807 2.206 0.363; H 1.735 2.867 -1.296; H 3.033 1.732 -0.846; C -1.309 -0.504 2.488; N -1.124 -0.847 1.097; C -1.957 -1.960 0.700; H -2.361 -0.224 2.700; H -0.669 0.343 2.775; H -1.062 -1.358 3.152; H -1.804 -2.208 -0.361; H -3.032 -1.733 0.846; H -1.733 -2.866 1.298"}}, {"species": "Cu(NMe2)2⁺", "spin": "singlet", "⟨S²⟩_in_ωB97M-V": 0.97, "spins_relaxed": ["singlet", "triplet", "quintet"], "electronic_energies_of_other_low_spins_over_this_one_eV": {"triplet": {"ωB97M-V": 0.05, "PBE0-D3(BJ)": 0.05, "r²SCAN-D4": 0.08, "B2GP-PLYP-D3(BJ)": 0.05}}, "starts_relaxed": {"by the learned potential": 44, "by DFT": 4}, "in_ωB97X-D3(BJ)": {"parts": [{"part": "Cu", "count": 1, "Hirshfeld_charge_e": 0.44, "Hirshfeld_spin": 0.0}, {"part": "NMe2", "count": 1, "distances_Å": {"Cu–N": 1.863}, "Hirshfeld_charge_e": 0.28, "Hirshfeld_spin": -0.9}, {"part": "NMe2", "count": 1, "distances_Å": {"Cu–N": 1.863}, "Hirshfeld_charge_e": 0.28, "Hirshfeld_spin": 0.9}], "angles_degrees": {"N–Cu–N": [180]}, "zero_point_energy_eV": 4.395, "atoms_Å": "Cu 0.000 0.000 0.000; C 1.356 0.508 -2.527; N 1.179 0.880 -1.143; C 1.990 2.000 -0.725; H 2.391 0.150 -2.679; H 0.655 -0.283 -2.821; H 1.218 1.389 -3.179; H 1.895 2.181 0.353; H 1.671 2.906 -1.273; H 3.049 1.820 -0.981; C -1.347 -0.515 2.531; N -1.179 -0.880 1.143; C -2.001 -1.990 0.721; H -2.399 -0.232 2.716; H -0.691 0.320 2.806; H -1.126 -1.385 3.175; H -1.851 -2.216 -0.342; H -3.066 -1.756 0.901; H -1.757 -2.883 1.324"}}, {"species": "Cu(NMe2)2⁻", "spin": "singlet", "spins_relaxed": ["singlet", "triplet"], "starts_relaxed": {"by the learned potential": 24, "by DFT": 3}, "in_ωB97X-D3(BJ)": {"parts": [{"part": "Cu", "count": 1, "Hirshfeld_charge_e": 0.23}, {"part": "NMe2", "count": 2, "distances_Å": {"Cu–N": 1.866}, "Hirshfeld_charge_e": -0.61}], "angles_degrees": {"N–Cu–N": [178]}, "zero_point_energy_eV": 4.335, "atoms_Å": "Cu 0.000 0.000 0.000; C 2.116 0.164 -1.986; N 1.113 0.853 -1.232; C 1.399 2.255 -1.181; H 3.151 0.260 -1.559; H 1.895 -0.915 -2.047; H 2.199 0.541 -3.040; H 0.621 2.798 -0.617; H 1.451 2.723 -2.199; H 2.382 2.501 -0.696; C -0.737 -1.371 2.456; N -1.168 -0.803 1.214; C -2.441 -1.339 0.834; H -1.457 -1.177 3.293; H 0.237 -0.953 2.765; H -0.615 -2.487 2.427; H -2.792 -0.893 -0.113; H -3.236 -1.147 1.601; H -2.439 -2.452 0.687"}}], "notes_on_the_results": {"doubts": ["The double hybrid lies 0.72 eV outside the other functionals' range for the vertical electron affinity (and over 0.6 eV for the adiabatic ionisation energy, the adiabatic electron affinity and the vertical ionisation energy). Either side may be wrong, as where one determinant describes a species badly.", "The triplet of Cu(NMe2)2⁺ lies too close to its singlet to be sure of its spin.", "In ωB97M-V, Cu(NMe2)2⁺ is a mixture of spins (⟨S²⟩ is 0.97, against 0.00 for a pure singlet), and no energy is corrected for that.", "Cu(NMe2)⁺ keeps 1 imaginary mode, of up to 76i cm⁻¹, which pushing the atoms that way didn't remove.", "In ωB97M-V, Cu(NMe2)2⁺ at the neutral's structure is a mixture of spins (⟨S²⟩ is 0.94, against 0.00 for a pure singlet), and no energy is corrected for that."]}, "run_times": ["search over shapes, conformers and spins, with the learned potential OrbMol-v2 (19 atoms): 49 s on 4 vCPUs (AMD EPYC).", "ωB97X-D3(BJ) relaxations of a neutral species, with its vibrations, and its single points in four functionals and with spin–orbit coupling, and its ions at that structure, its Hartree–Fock orbitals and its dipole in small fields, in PySCF (19 atoms): 1,921 s on 8 vCPUs (AMD EPYC).", "search over the ions' shapes, conformers and spins, with the learned potential OrbMol-v2, 3 runs (9 to 19 atoms): 14 to 78 s each on 4 vCPUs (AMD EPYC, Intel Xeon).", "ωB97X-D3(BJ) relaxations of a cation, with its vibrations, and its single points in four functionals and with spin–orbit coupling, in PySCF (19 atoms): 1,342 s on 8 vCPUs (AMD EPYC).", "ωB97X-D3(BJ) relaxations of an anion, with its vibrations, and its single points in four functionals and with spin–orbit coupling, in PySCF (19 atoms): 1,424 s on 8 vCPUs (Intel Xeon).", "ωB97X-D3(BJ) relaxations of a neutral species, with its vibrations, and its single points in four functionals and with spin–orbit coupling, and its ions at that structure, its Hartree–Fock orbitals and its dipole in small fields, in PySCF, 2 runs (9 to 10 atoms): 333 to 564 s each on 4 vCPUs (AMD EPYC).", "ωB97X-D3(BJ) relaxations of a cation, with its vibrations, and its single points in four functionals and with spin–orbit coupling, in PySCF, 2 runs (9 to 10 atoms): 185 to 839 s each on 4 vCPUs (AMD EPYC, Intel Xeon).", "ωB97X-D3(BJ) relaxations of an anion, with its vibrations, and its single points in four functionals and with spin–orbit coupling, in PySCF, 2 runs (9 to 10 atoms): 236 to 710 s each on 4 vCPUs (AMD EPYC, Intel Xeon).", "a repeat of two charges' ωB97M-V single points, for the orbital between them, in PySCF (19 atoms): 184 s on 8 vCPUs (Intel Xeon)."]}